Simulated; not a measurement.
{"formula": "Y2Ag2GeSi", "space_group": "P-6m2", "property": "plasma frequency and Fermi velocity", "method": {"name": "r²SCAN", "program": "The DFT code and BoltzTraP2 26.3.1", "known_error": "In our tests on 28 metals, its plasma frequencies missed the measured ones by 13% in the median and were mostly too high, most of all in the magnets Fe and FeSn, at 1.7 and 2.6 times the measured."}, "notes": ["BoltzTraP2 interpolated the bands from 135 irreducible k-points. The sums over the Fermi surface are at 300 K, without spin–orbit coupling. The plasma frequency is Drude's, unscreened. All electrons are taken to have one mean free path λ, which isn't calculated. Correlations that make electrons heavier are left out."], "structure": {"cell": {"a": 4.396, "c": 7.533}, "sites": [["Y", "2g", 0, 0, 0.2487], ["Ag", "1c", "1/3", "2/3", 0], ["Ag", "1f", "2/3", "1/3", 0.5], ["Ge", "1d", "1/3", "2/3", 0.5], ["Si", "1e", "2/3", "1/3", 0]], "relaxed_in": "r²SCAN", "starting_structure": "a calculated one from the Open Quantum Materials Database"}, "values": {"plasma_frequency_eV": 2.64, "rms_fermi_velocity_1e5_m_per_s": 4.93, "resistivity_times_mean_free_path_1e-16_ohm_m2": 39.7, "lowest_plasma_frequency_eV": 1.59, "highest_plasma_frequency_eV": 3.03, "resistivity_times_mean_free_path_along_best_axis_1e-16_ohm_m2": 30.2, "resistivity_times_mean_free_path_along_worst_axis_1e-16_ohm_m2": 107}, "ground_state": {"method": "r²SCAN", "program": "dft", "energy_above_hull_meV_per_atom": 67, "magnetic_order": "none"}, "notes_on_the_results": {"notes": ["The plasma frequency is 3.03 eV in the ab plane and 1.59 along c, with a root mean square of 2.64. On their own k-mesh, these sums have 0.23 states per eV and atom at the Fermi level.", "The resistivity times λ is 30.2 × 10⁻¹⁶ Ω m² in the ab plane and 107 along c, with a harmonic mean of 39.7."]}, "run_times": {"this_property": ["r²SCAN single point with band energies, 2 runs (6 atoms, 486 k-points): 16 s (bands at 64 k-points) and 23 s (bands at 135 k-points) on 4 vCPUs (Intel Xeon).", "r²SCAN single point with band energies (6 atoms, 486 k-points, bands at 320 k-points): 10 s on 16 vCPUs (AMD EPYC).", "BoltzTraP2, band interpolation and Boltzmann transport, 2 runs (6 atoms, 6 bands): 4 s (135 irreducible k-points) and 5 s (64 irreducible k-points) on 4 vCPUs (AMD EPYC).", "Together these used 5.9 vCPU-minutes."]}}